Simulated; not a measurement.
{"formula": "RbLaTiSe4", "space_group": "P2_1/m", "property": "band gap", "method": {"name": "HSE06, without phonons or spin–orbit coupling, but for the values that name the coupling", "program": "dft", "known_error": "In our tests on 150 semiconductors to which it gave 1 to 4 eV, HSE06 missed the measured gap by 0.3 eV on average, and was up to about 1 eV too narrow in ionic ones."}, "notes": ["HSE06's band edges were sought on its k-mesh, at points where the ground state's bands lie at or near their edges, and where its own levels pointed to a narrower gap. So a place that symmetry doesn't fix is usually taken from those bands, and is only rough.", "Coordinates of k are in the reciprocal axes of the conventional cell."], "values": {"band_gap_eV": 2.53, "gap_type": "indirect", "valence_top_at": "near k = (0.35, 0, 0.31)", "conduction_bottom_at": "zone-boundary point k = (0.5, 0, 0)", "least_direct_gap_eV": 2.6, "least_direct_gap_at": "near k = (0.31, 0, 0.08)", "band_gap_with_spin_orbit_eV": 2.52}, "structure": {"cell": {"a": 7.034, "b": 6.963, "c": 9.319, "beta": 108.56}, "sites": [["Rb", "2e", 0.2294, 0.25, 0.4358], ["La", "2e", 0.2722, 0.25, 0.9497], ["Ti", "2e", 0.7144, 0.25, 0.8165], ["Se", "2e", 0.9149, 0.25, 0.0726], ["Se", "2e", 0.9182, 0.25, 0.6587], ["Se", "4f", 0.4839, 0.5096, 0.778]], "relaxed_in": "r²SCAN+rVV10", "starting_structure": "a calculated one from the Alexandria database"}, "ground_state": {"method": "r²SCAN+rVV10", "program": "dft", "energy_above_hull_meV_per_atom": 12, "band_gap_eV": 2.01, "magnetic_order": "none"}, "notes_on_the_results": {"notes": ["At their nearest, the two edges' k-points lie 0.22 Å⁻¹ apart.", "The gap with spin–orbit coupling is HSE06's, less the 0.01 eV that the coupling takes from the gap in r²SCAN on this structure."]}, "run_times": {"this_property": ["HSE06 single point with band energies (14 atoms, 24 k-points, bands at 7 k-points): 22 s on 16 vCPUs (AMD EPYC).", "r²SCAN single point (14 atoms, 24 k-points): 14 s on 4 vCPUs (Intel Xeon).", "r²SCAN single point (14 atoms, 96 k-points): 14 s on 16 vCPUs (Intel Xeon).", "r²SCAN single point with band energies, 2 runs (14 atoms, 24 k-points): 16 s (bands at 76 k-points) and 25 s (bands at 43 k-points) on 16 vCPUs (Intel Xeon).", "r²SCAN single point with band energies (14 atoms, 24 k-points, bands at 20 k-points): 28 s on 4 vCPUs (Intel Xeon).", "r²SCAN+SOC single point with band energies (14 atoms, 24 k-points, with a search for the band edges over many further k-points): 39 s on 16 vCPUs (Intel Xeon).", "Together these used 34 vCPU-minutes.", "Of these, the runs added for a study of the band edges with spin–orbit coupling (methods run: r²SCAN, r²SCAN+SOC) used 28 vCPU-minutes.", "A calculation may also rest on runs that weren't added for it."]}}